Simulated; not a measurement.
{"material": "amorphous Hf₅₀Ta₅₀ oxide", "family": "optical oxide films and glasses", "design": {"base": "Ta", "second": "Hf", "second_percent": 50, "third": null, "third_percent": 0, "fourth": null, "fourth_percent": 0}, "nominal_atomic_percent": {"Hf": 15.38, "O": 69.23, "Ta": 15.38}, "method": "One cell of this glass, which learned potentials quenched from the melt and DFT then relaxed. One cell's values scatter about the glass's. Springs kept the hot anions from pairing. So fast a quench leaves more disorder than a real glass has, and the composition may really crystallise or unmix. VASP then calculated the cells in r²SCAN+rVV10 at one k-point, without spin. A cell counts as relaxed if no force is over 0.15 eV/Å. A learned potential proposes how the ions follow a strain or a field, and directions in which it slides are pinned. That can leave one cell's modulus a fifth too high. The moduli are Voigt's averages, an upper bound. Neighbours are counted within 1.32 times the cation's usual distance to its three nearest anions, and their means are over the cations. The mean bond length averages each kind of bond's median. The formation energy is from the elements' crystals and molecules, whose runs had their own cutoff and k-meshes, with no correction. The electrons' responses are plain r²SCAN's. The spectrum is of independent electrons on a finer mesh, with the empty bands raised by HSE06's shift. Tauc's line is fitted where α is 30,000 to 200,000 per cm, and no gap is given where it ends well below the cells' lowest transitions. The index is at 633 nm, from ε∞ in a finite field, with that spectrum's dispersion.", "check_against_measurements": {"summary": "Against measurements on dense films and bulk glasses of oxides and oxynitrides, this method's mean error, and its root-mean-square error in a change, were: density 1% low and 5% (45 cases); Young's modulus 18% low and 21% (29 cases); index 1% high and 3% (34 cases); dielectric constant κ 3% low and 37% (76 cases); Tauc gap 13% low and 23% (31 cases, and 1 with no value). Over amorphous materials of all sorts, they were 1% high and 2% for 50 bond lengths, and 1% high and 13% for 53 coordination numbers. No formation energy or thermal conductivity was compared.", "properties": {"density": {"bar": "met", "least_change_taken_as_resolved": "12%"}, "Young's modulus": {"bar": "missed, with an error in a change of 21% (23% among films), against a bar of 11% and 64% for predicting no change", "least_change_taken_as_resolved": "26%"}, "refractive index": {"bar": "missed, with an error in a change of 4.1% among films, against a bar of 3.5% and 19% for predicting no change", "least_change_taken_as_resolved": "7%"}, "dielectric constant κ": {"bar": "missed, with an error in a change of 37% (45% among films), against a bar of 15% and 90% for predicting no change", "least_change_taken_as_resolved": "57%"}, "Tauc gap": {"bar": "missed, with an error in a change of 23%, against a bar of 9% and 39% for predicting no change", "least_change_taken_as_resolved": "26%"}, "mean bond length": {"bar": "missed, with an error in a change of 2.7% among films, against a bar of 2% and 22% for predicting no change", "least_change_taken_as_resolved": "4%"}, "mean coordination number": {"bar": "missed, with an error in a change of 13% (15% among films), against a bar of 10% and 69% for predicting no change", "least_change_taken_as_resolved": "17%"}}}, "atoms_in_the_cell": {"Hf": 16, "O": 72, "Ta": 16}, "density_g_per_cm3": 8.607, "youngs_modulus_gpa": 107.983, "mean_coordination": 6.219, "mean_bond_length_angstrom": 2.048, "formation_energy_ev_per_atom": -3.353, "static_dielectric_constant": 19.158, "refractive_index": 2.115, "tauc_gap_ev": 4.731, "bulk_modulus_gpa": 90.911, "shear_modulus_gpa": 41.467, "electronic_dielectric_constant": 4.316, "hse06_gap_between_levels_at_gamma_ev": 4.848, "failures": [], "structure_from_the_learned_potential": {"cubic_cell_side_angstrom": 11.036, "positions_angstrom": {"Hf": [[9.338, 4.701, 8.64], [9.165, 1.182, 7.617], [6.831, 0.116, 9.81], [6.095, 2.086, 7.014], [6.963, 9.463, 6.878], [4.433, 4.476, 1.155], [9.925, 6.837, 6.234], [5.695, 4.207, 9.183], [3.153, 3.742, 6.457], [9.899, 7.442, 3.016], [2.102, 10.045, 3.353], [4.478, 8.101, 8.524], [2.213, 7.216, 2.482], [8.706, 2.08, 4.085], [0.996, 1.631, 4.903], [0.752, 4.517, 3.755]], "O": [[3.745, 5.652, 6.306], [4.093, 3.056, 8.147], [0.63, 3.668, 1.791], [10.571, 6.218, 8.304], [9.815, 7.575, 0.859], [4.172, 8.765, 10.453], [2.285, 0.14, 0.213], [1.926, 4.393, 7.958], [3.506, 0.052, 4.555], [8.706, 1.232, 9.912], [10.056, 10.233, 0.847], [8.597, 5.329, 6.829], [9.386, 4.84, 10.86], [10.113, 8.579, 5.036], [10.531, 2.86, 4.124], [10.524, 5.848, 4.514], [3.026, 8.25, 4.11], [5.855, 9.588, 8.636], [4.957, 0.325, 6.779], [8.874, 2.158, 1.952], [0.824, 9.169, 9.943], [0.797, 4.048, 10.254], [6.251, 4.252, 0.171], [0.613, 8.55, 3.016], [3.31, 6.0, 1.433], [3.946, 4.64, 10.16], [2.949, 2.938, 0.612], [10.881, 8.553, 7.561], [1.315, 10.363, 5.407], [10.38, 0.926, 5.855], [7.625, 3.771, 3.914], [5.648, 7.852, 6.749], [3.423, 0.608, 2.196], [5.436, 6.292, 8.568], [2.594, 10.473, 8.362], [6.059, 0.95, 3.43], [8.684, 5.686, 2.139], [6.572, 9.622, 4.872], [8.839, 10.24, 6.641], [7.622, 10.856, 0.86], [5.096, 0.364, 10.749], [7.871, 2.04, 6.036], [1.423, 3.63, 5.461], [0.865, 0.583, 3.015], [4.819, 3.261, 2.659], [2.77, 9.043, 1.719], [0.924, 6.547, 10.692], [2.324, 5.866, 4.068], [4.635, 2.609, 5.387], [0.457, 6.1, 2.232], [6.151, 5.844, 5.172], [8.536, 0.146, 3.651], [7.235, 7.379, 0.145], [7.229, 0.427, 7.811], [1.066, 6.911, 6.226], [0.202, 1.461, 0.331], [10.832, 0.119, 8.293], [6.258, 4.21, 7.2], [6.157, 5.725, 2.082], [3.364, 8.801, 6.626], [8.185, 8.762, 2.474], [1.875, 1.796, 9.205], [2.359, 1.508, 6.466], [2.336, 2.546, 3.363], [8.194, 9.527, 9.784], [5.459, 9.726, 1.998], [8.372, 6.882, 4.388], [2.578, 7.29, 8.558], [7.549, 5.245, 9.38], [9.834, 2.964, 8.045], [8.065, 7.688, 7.057], [6.371, 2.303, 9.047]], "Ta": [[2.758, 7.105, 5.668], [4.409, 1.756, 3.637], [0.074, 5.088, 0.568], [2.486, 3.519, 9.457], [3.233, 10.809, 6.505], [7.246, 5.535, 3.657], [8.618, 8.981, 0.487], [6.993, 10.202, 3.179], [6.681, 6.195, 6.962], [0.856, 7.527, 9.068], [9.366, 0.967, 0.638], [7.593, 5.647, 0.496], [1.278, 0.006, 9.541], [4.127, 10.12, 0.691], [10.63, 9.886, 6.273], [1.786, 1.731, 1.516]]}}, "structure_relaxed_by_dft": {"cubic_cell_side_angstrom": 11.002, "positions_angstrom": {"Hf": [[9.318, 4.664, 8.622], [9.123, 1.176, 7.577], [6.795, 0.12, 9.77], [6.064, 2.058, 6.979], [6.902, 9.442, 6.83], [4.45, 4.476, 1.167], [9.874, 6.822, 6.23], [5.677, 4.175, 9.17], [3.138, 3.724, 6.489], [9.884, 7.412, 3.046], [2.081, 10.026, 3.365], [4.489, 8.049, 8.524], [2.225, 7.21, 2.492], [8.727, 2.046, 4.092], [1.019, 1.646, 4.909], [0.777, 4.501, 3.739]], "O": [[3.75, 5.624, 6.315], [4.077, 3.026, 8.181], [0.633, 3.682, 1.768], [10.529, 6.19, 8.283], [9.813, 7.446, 0.776], [4.15, 8.714, 10.434], [2.273, 0.156, 0.233], [1.915, 4.42, 7.96], [3.405, 0.151, 4.572], [8.7, 1.219, 9.87], [10.049, 10.168, 0.825], [8.548, 5.309, 6.825], [9.343, 4.788, 10.807], [10.078, 8.539, 5.01], [10.525, 2.873, 4.111], [10.516, 5.84, 4.516], [3.033, 8.262, 4.117], [5.847, 9.547, 8.633], [4.974, 0.257, 6.714], [8.868, 2.162, 1.953], [0.827, 9.151, 9.879], [0.77, 4.077, 10.239], [6.252, 4.188, 0.177], [0.611, 8.533, 3.028], [3.322, 5.996, 1.452], [3.943, 4.666, 10.146], [2.948, 2.943, 0.607], [10.78, 8.513, 7.551], [1.302, 10.34, 5.427], [10.316, 0.933, 5.781], [7.632, 3.731, 3.909], [5.585, 7.829, 6.709], [3.419, 0.633, 2.198], [5.441, 6.258, 8.545], [2.613, 10.522, 8.41], [6.027, 0.916, 3.433], [8.687, 5.642, 2.126], [6.573, 9.543, 4.805], [8.768, 10.223, 6.551], [7.595, 10.8, 0.847], [5.061, 0.371, 10.704], [7.841, 2.013, 6.008], [1.448, 3.633, 5.448], [0.852, 0.606, 2.998], [4.805, 3.283, 2.689], [2.745, 9.036, 1.727], [0.985, 6.547, 10.649], [2.334, 5.878, 4.083], [4.616, 2.6, 5.406], [0.474, 6.1, 2.252], [6.113, 5.813, 5.118], [8.538, 0.126, 3.585], [7.205, 7.364, 0.124], [7.203, 0.408, 7.778], [1.066, 6.923, 6.221], [0.191, 1.43, 0.291], [10.803, 0.089, 8.191], [6.228, 4.173, 7.179], [6.145, 5.706, 2.048], [3.333, 8.819, 6.626], [8.196, 8.696, 2.433], [1.81, 1.825, 9.198], [2.319, 1.532, 6.516], [2.313, 2.571, 3.352], [8.213, 9.499, 9.723], [5.436, 9.683, 1.967], [8.353, 6.84, 4.385], [2.592, 7.268, 8.492], [7.524, 5.217, 9.361], [9.82, 2.949, 7.968], [8.002, 7.669, 7.003], [6.366, 2.263, 9.016]], "Ta": [[2.773, 7.094, 5.678], [4.386, 1.751, 3.642], [0.041, 5.149, 0.578], [2.47, 3.537, 9.472], [3.196, 10.788, 6.549], [7.244, 5.489, 3.621], [8.637, 8.896, 0.435], [6.988, 10.144, 3.12], [6.638, 6.156, 6.908], [0.862, 7.498, 9.009], [9.314, 0.94, 0.648], [7.576, 5.62, 0.464], [1.216, 0.046, 9.55], [4.09, 10.091, 0.68], [10.57, 9.863, 6.258], [1.76, 1.747, 1.512]]}}, "run_times": ["melt and quench on the learned potential PET-MAD-S 1.6, 6 runs (104 atoms): 3,476 to 8,407 s each on 4 vCPUs (AMD EPYC, Intel Xeon).", "r²SCAN+rVV10 relaxation in VASP, 6 runs (104 atoms): 441 to 1,203 s each on 16 vCPUs (AMD EPYC, Intel Xeon).", "r²SCAN response to a field in VASP, 4 runs (104 atoms): 1,028 to 2,195 s each on 16 vCPUs (AMD EPYC, Intel Xeon).", "r²SCAN+rVV10 force constants in VASP, 4 runs (104 atoms): 610 to 829 s each on 16 vCPUs (AMD EPYC, Intel Xeon).", "r²SCAN+rVV10 elastic constants in VASP, 6 runs (104 atoms): 744 to 1,402 s each on 16 vCPUs (AMD EPYC, Intel Xeon).", "HSE06 levels in VASP, 4 runs (104 atoms): 183 to 385 s each on 16 vCPUs (AMD EPYC, Intel Xeon).", "r²SCAN optical spectrum in VASP, 4 runs (104 atoms): 587 to 793 s each on 16 vCPUs (AMD EPYC, Intel Xeon)."]}